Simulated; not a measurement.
{"title": "In dissolved in Pd₂Si", "series": ["Guests in Pd₂Si, between the sites", "Guests in Pd₂Si, on the Pd site", "Guests in Pd₂Si, on the Si site", "In in silicides, between the sites", "In in silicides, on a metal's site", "In in silicides, on a non-metal's site"], "method": "Plane-wave PAW DFT in our DFT code, in a neutral periodic cell of the ideal crystal, of fixed size, at 0 K, with no zero-point energy or spin–orbit coupling. The learned potential PET-OMat-S 1.0 proposed starting structures, and gives none of the values. r²SCAN relaxed them with quicker settings: a 2×2×2 k-mesh, a smearing of 0.2 eV, coarser grids, larger cores for a host's late metals, and plane waves that fade out around 390 eV. r²SCAN's energies are single points at those structures, on a 6×6×5 mesh (interpolated from a coarser one) with that cutoff at 390 eV and a search for lower electronic and magnetic states, and are extrapolated from a smearing of 0.1 eV to none. PBEsol, RPBE and optB86b-vdW gave single points on the coarse mesh, with spin only where r²SCAN has moments and with those structures stretched to each one's own lattice, and take r²SCAN's correction for the mesh.", "definitions": "A solution energy is that of putting one guest atom in the crystal, and is positive where that costs energy. The guest comes from body-centred tetragonal In. A removed host atom goes to a reservoir at either of two limits. Each is where the host meets that pure element (face-centred cubic Pd; diamond-cubic Si) or, if that comes first, where the other element's vacancies cost nothing. Each method has its own limits, which are named as in r²SCAN. These are outer bounds, which ignore antisites, the host's other compounds and any that the guest would form. A relaxation volume is by how much the defect would swell the crystal at a fixed shape (which the bulk modulus also assumes), from the cell's pressure. The strain energy is roughly what that swelling would take off the solution energy, and hasn't been taken off. A route's highest saddle includes the making of any vacancy, and so is its activation energy in equilibrium, along its easiest direction. Routes and sites that aren't listed aren't compared, and may be lower.", "known_errors": "These solution energies haven't been checked against measurements. Interstitials' barriers in compounds haven't been checked against measurements. In compounds, activation energies were on average 51% off the measured ones, and 9 of 10 were too high. That misses our mark for the values. In tests, a final mesh 1.6 times as dense moved 9 solution energies by 0.03 eV on average (0.9% of their size, and 0.06 eV at most). Cells of twice the size moved 15 solution energies by 0.05 eV on average (1.4% of their size, and 0.19 eV at most). VASP in our DFT code's place moved 9 solution energies by 0.01 eV on average (0.3% of their size, and 0.03 eV at most).", "doubts": ["Some of these results are doubtful; see the notes after them."], "host": {"name": "Pd₂Si", "structure": "Fe₂P type", "space_group": "P-62m (189)", "r²SCAN lattice constants, Å": [6.468, 6.468, 3.505], "r²SCAN bulk modulus, GPa": 194, "supercell": "108 sites, at least 11.2 Å from their images", "formation energy, eV per atom": {"r²SCAN": -0.69, "PBEsol": -0.76, "RPBE": -0.66, "optB86b-vdW": -0.67}, "r²SCAN mean Bader charges, e": {"Pd": -0.39, "Si": 0.78}, "r²SCAN chemical potentials, in eV from the pure elements'": {"Pd-rich": {"Pd": 0.0, "Si": -2.08}, "Si-rich": {"Pd": -1.04, "Si": 0.0}}}, "sites": {"on the Pd site": {"solution energy, eV": {"against pure Pd": {"r²SCAN": 1.21, "PBEsol": 1.25, "RPBE": 1.24, "optB86b-vdW": 1.26}, "Pd-rich": {"r²SCAN": 1.21, "PBEsol": 1.25, "RPBE": 1.24, "optB86b-vdW": 1.26}, "Si-rich": {"r²SCAN": 0.18, "PBEsol": 0.1, "RPBE": 0.25, "optB86b-vdW": 0.25}}, "agreement": "r²SCAN, PBEsol, RPBE and optB86b-vdW put its value against pure Pd from 1.21 to 1.26 eV, a spread of 4% of r²SCAN's value.", "in r²SCAN": {"guest's nearest atoms' distances, Å": {"Pd": [2.73, 2.73, 2.82, 2.82, 2.82, 2.82, 3.37, 3.4, 3.47, 3.48, 3.53, 3.53], "Si": [2.8, 2.88, 2.88, 2.88, 2.88]}, "guest's Bader charge, e": 0.79, "guest's Bader volume, Å³": 15.1, "guest's moment, μB": 0.0, "relaxation volume, Å³": 7.2, "those distances in the perfect crystal, Å": {"Si": [2.55, 2.65, 2.65, 2.65, 2.65], "Pd": [2.82, 2.82, 2.85, 2.85, 2.85, 2.85]}, "guest's distance from the site, Å": 0.04, "largest move of a host atom, Å": 0.28, "strain energy of the fixed cell, eV": 0.02, "atoms around the guest (x y z from it, Å)": "Pd 2.11 0.01 -1.73; Pd 2.11 0.01 1.73; Si -2.80 0.02 0.00; Pd -1.72 -1.44 -1.71; Pd -1.72 -1.44 1.71; Pd -1.71 1.47 1.70; Pd -1.71 1.47 -1.70; Si 0.66 -1.95 -2.01; Si 0.66 -1.95 2.01; Si 0.67 1.98 1.99; Si 0.67 1.98 -1.99; Pd -0.52 -3.33 0.00; Pd -0.53 3.36 0.00; Pd 2.63 2.26 0.00; Pd 2.65 -2.25 0.00", "each Wyckoff site's energy over the lowest, with the quicker settings, eV": [["3f", 1.01], ["3g", 0.0]]}}, "on the Si site": {"solution energy, eV": {"against pure Si": {"r²SCAN": 0.43, "PBEsol": 0.85, "RPBE": 0.58, "optB86b-vdW": 0.62}, "Pd-rich": {"r²SCAN": -1.65, "PBEsol": -1.45, "RPBE": -1.4, "optB86b-vdW": -1.4}, "Si-rich": {"r²SCAN": 0.43, "PBEsol": 0.85, "RPBE": 0.58, "optB86b-vdW": 0.62}}, "agreement": "r²SCAN, PBEsol, RPBE and optB86b-vdW put its value against pure Si from 0.43 to 0.85 eV, a spread of 98% of r²SCAN's value.", "in r²SCAN": {"guest's nearest atoms' distances, Å": {"Pd": [2.59, 2.59, 2.59, 2.8, 2.8, 2.8, 2.8, 2.8, 2.8]}, "guest's Bader charge, e": 0.71, "guest's Bader volume, Å³": 15.1, "guest's moment, μB": 0.0, "relaxation volume, Å³": 9.6, "those distances in the perfect crystal, Å": {"Pd": [2.41, 2.41, 2.41, 2.65, 2.65, 2.65, 2.65, 2.65, 2.65]}, "guest's distance from the site, Å": 0.0, "largest move of a host atom, Å": 0.19, "strain energy of the fixed cell, eV": 0.04, "atoms around the guest (x y z from it, Å)": "Pd 1.63 -2.02 0.00; Pd 0.93 2.42 0.00; Pd -2.56 -0.40 0.00; Pd -0.72 -2.05 1.77; Pd -0.72 -2.05 -1.77; Pd -1.41 1.65 1.77; Pd -1.41 1.65 -1.77; Pd 2.14 0.40 1.77; Pd 2.14 0.40 -1.77; Si 0.00 0.00 -3.39; Si 0.00 0.00 3.39", "each Wyckoff site's energy over the lowest, with the quicker settings, eV": [["2c", 0.0], ["1b", 1.14]]}}, "added, as an interstitial": {"solution energy, eV": {"r²SCAN": 0.41, "PBEsol": 0.66, "RPBE": 0.49, "optB86b-vdW": 0.61}, "agreement": "r²SCAN, PBEsol, RPBE and optB86b-vdW put it from 0.41 to 0.66 eV, a spread of 61% of r²SCAN's value.", "in r²SCAN": {"form": "The guest lies off the sites, 1.75 Å from the nearest. Empty or shared sites: Si (1.8 Å from the guest), Si (1.8 Å from the guest). An atom of Si (2.9 Å from the guest) lies off the sites, 2.35 Å from an atom of Pd. An atom of Si (2.9 Å from the guest) lies off the sites, 2.35 Å from an atom of Pd.", "guest's nearest atoms' distances, Å": {"Pd": [2.56, 2.56, 2.56, 2.87, 2.87, 2.87, 2.87, 2.87, 2.87], "Si": [2.86, 2.86]}, "guest's Bader charge, e": 0.68, "guest's Bader volume, Å³": 14.8, "guest's moment, μB": 0.0, "relaxation volume, Å³": 23.8, "atoms around the guest (x y z from it, Å)": "Pd -0.70 2.47 0.00; Pd 2.49 -0.62 0.00; Pd -1.79 -1.84 0.00; Si 0.00 0.00 -2.86; Si 0.00 0.00 2.86; Pd -2.22 0.40 -1.78; Pd -2.22 0.40 1.78; Pd 0.77 -2.13 -1.77; Pd 0.77 -2.13 1.77; Pd 1.46 1.72 -1.78; Pd 1.46 1.72 1.78", "strain energy of the fixed cell, eV": 0.23}}}, "compared": {"Pd-rich": {"lowest of these sites": {"r²SCAN": "Si site", "PBEsol": "Si site", "RPBE": "Si site", "optB86b-vdW": "Si site"}, "each route's highest saddle over the guest on its lowest site, eV": {"as an interstitial": {"r²SCAN": 4.89, "PBEsol": 5.01, "RPBE": 4.47, "optB86b-vdW": 4.76}, "by Pd vacancies": {"r²SCAN": 5.45, "PBEsol": 5.59, "RPBE": 4.97, "optB86b-vdW": 5.35}}, "lowest of these routes": {"r²SCAN": "as an interstitial", "PBEsol": "as an interstitial", "RPBE": "as an interstitial", "optB86b-vdW": "as an interstitial"}}, "Si-rich": {"lowest of these sites": {"r²SCAN": "Pd site", "PBEsol": "Pd site", "RPBE": "Pd site", "optB86b-vdW": "Pd site"}, "each route's highest saddle over the guest on its lowest site, eV": {"as an interstitial": {"r²SCAN": 3.06, "PBEsol": 3.46, "RPBE": 2.81, "optB86b-vdW": 3.1}, "by Pd vacancies": {"r²SCAN": 1.54, "PBEsol": 1.75, "RPBE": 1.33, "optB86b-vdW": 1.67}}, "lowest of these routes": {"r²SCAN": "by Pd vacancies", "PBEsol": "by Pd vacancies", "RPBE": "by Pd vacancies", "optB86b-vdW": "by Pd vacancies"}}}, "notes_on_the_results": {"doubts": ["The route by Pd vacancies has doubts, which its own record lists."]}, "run_times": ["r²SCAN relaxation of the perfect supercell, in our DFT code (108 atoms): 83 s on 16 vCPUs (AMD EPYC).", "r²SCAN single points at the full cutoff, on the fine mesh with a search for lower electronic states, and on the coarse mesh, in our DFT code, 5 runs (108 to 109 atoms): 28 to 32 s each on one H100.", "single points in PBEsol, RPBE, optB86b-vdW, in our DFT code, 4 runs (108 to 109 atoms): 9 to 19 s each on one H100.", "relaxations of a reference crystal or molecule in each functional, in our DFT code, 8 runs (1 to 9 atoms): 5 to 43 s each on 8 vCPUs (AMD EPYC, Intel Xeon).", "a search for single sites' forms with the learned potential PET-OMat-S 1.0, which only proposes structures, 2 runs (108 atoms): 132 to 144 s each on 4 vCPUs (AMD EPYC).", "r²SCAN relaxations of one site, in our DFT code, 2 runs (108 atoms): 178 to 208 s each on 8 vCPUs (AMD EPYC 9755, Intel Xeon 6975P-C).", "a search for forms and paths with the learned potential PET-OMat-S 1.0, which only proposes structures, 2 runs (109 atoms): 1,240 to 1,509 s each on 8 vCPUs (AMD EPYC).", "a stretch of the search for the lowest path, which is many r²SCAN relaxations and elastic bands, in our DFT code (109 atoms): 277 s on one H100."]}